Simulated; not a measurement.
{"formula": "ScRhAu4", "space_group": "C2/m", "property": "electric field gradients and quadrupole couplings", "method": {"name": "r²SCAN", "program": "dft", "known_error": "These runs use's own PAW data, which differ from the ground state's."}, "notes": ["The gradients are for atoms at rest. Vzz is the tensor's principal value of largest size. A coupling is the size of eQVzz/h, for the isotope's tabulated quadrupole moment Q (Stone, IAEA, INDC(NDS)-0833, 2021). A site's number counts its element's sites in the structure's order.", "Spin–orbit coupling is left out, which can move the gradients at and beside Au. In our tests it moved some heavy elements' by next to nothing, and Bi's in Bi₂Se₃ by over half."], "caution": "Some of these results are doubtful; see the notes after them.", "structure": {"cell": {"a": 5.072, "b": 8.677, "c": 5.018, "beta": 112.56}, "sites": [["Sc", "2a", 0, 0, 0], ["Rh", "2d", 0, 0.5, 0.5], ["Au", "4g", 0, 0.3365, 0], ["Au", "4h", 0, 0.1665, 0.5]], "relaxed_in": "r²SCAN", "starting_structure": "a calculated one from the Alexandria database"}, "values": {"sites": {"Sc": {"Vzz_1e21_V_per_m2": 0.57, "asymmetry": 0.9, "isotope": "45Sc", "quadrupole_coupling_size_MHz": 3.02, "highest_NQR_line_MHz": 0.59}, "Rh": {"Vzz_1e21_V_per_m2": 9.33, "asymmetry": 0.14}, "Au1": {"Vzz_1e21_V_per_m2": -13.8, "asymmetry": 0.12, "Vzz_axis": "at 36° to its shortest bond (to Au)", "isotope": "197Au", "quadrupole_coupling_size_MHz": 182, "highest_NQR_line_MHz": 91.3}, "Au2": {"Vzz_1e21_V_per_m2": 10.7, "asymmetry": 0.35, "Vzz_axis": "along c", "isotope": "197Au", "quadrupole_coupling_size_MHz": 141, "highest_NQR_line_MHz": 72.0}}}, "ground_state": {"method": "r²SCAN", "program": "dft", "energy_above_hull_meV_per_atom": 75, "magnetic_order": "none"}, "notes_on_the_results": {"notes": ["By Löwdin's projections in the DFT code, Au1's d orbitals hold 9.68 electrons, and dxy + dx²−y² − (dxz + dyz)/2 − dz² is −0.02, with z along the axis of Vzz; Au2's d orbitals hold 9.68 electrons, and dxy + dx²−y² − (dxz + dyz)/2 − dz² is +0.03, with z along the axis of Vzz. These counts move charge from anions to cations, so they compare only between sites with like neighbours, and to about 0.03 electron. A positive imbalance makes Vzz more positive, but uneven p orbitals, which aren't counted, often outweigh it.", "The gradient at Au1 and Au2 is less sure than the known error says. Those of linear gold(I) were 11 to 38% too small, and those of square-planar gold(III) up to 1.9 mm/s off, most of all where the measured one is near zero.", "At Sc and Rh, a coarser mesh of k-points may change the gradient by up to a quarter, or by 0.04 × 10²¹ V/m² where it is small.", "Where the asymmetry is near 1, Vzz's sign and axis say little."]}, "run_times": {"this_property": ["r²SCAN single point with electric field gradients (6 atoms, 16×16×16 k-mesh): 72 s on 16 vCPUs (Intel Xeon).", "r²SCAN single point with electric field gradients on a coarser k-mesh as a check (6 atoms, 2,028 k-points): 32 s on 4 vCPUs (AMD EPYC).", "r²SCAN single point (6 atoms, 10×10×10 k-mesh): 40 s on 4 vCPUs (AMD EPYC).", "Together these used 24 vCPU-minutes."]}}